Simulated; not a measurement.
{"formula": "Sc5Hf3N8", "space_group": "R-3m", "property": "plasma frequency and Fermi velocity", "method": {"name": "r²SCAN", "program": "The DFT code and BoltzTraP2 26.3.1", "known_error": "In our tests on 28 metals, its plasma frequencies missed the measured ones by 13% in the median and were mostly too high, most of all in the magnets Fe and FeSn, at 1.7 and 2.6 times the measured."}, "notes": ["BoltzTraP2 interpolated the bands from 344 irreducible k-points. The sums over the Fermi surface are at 300 K, without spin–orbit coupling. The plasma frequency is Drude's, unscreened. All electrons are taken to have one mean free path λ, which isn't calculated. Correlations that make electrons heavier are left out."], "structure": {"cell": {"a": 6.371, "c": 15.608}, "sites": [["Sc", "3a", 0, 0, 0], ["Sc", "3b", 0, 0, 0.5], ["Sc", "9d", 0.5, 0, 0.5], ["Hf", "9e", 0.5, 0, 0], ["N", "6c", 0, 0, 0.2516], ["N", "18h", 0.1652, 0.8348, 0.5848]], "relaxed_in": "r²SCAN", "starting_structure": "a calculated one from the Alexandria database"}, "values": {"plasma_frequency_eV": 6.22, "rms_fermi_velocity_1e5_m_per_s": 9.71, "resistivity_times_mean_free_path_1e-16_ohm_m2": 12.5, "lowest_plasma_frequency_eV": 6.22, "highest_plasma_frequency_eV": 6.22, "resistivity_times_mean_free_path_along_best_axis_1e-16_ohm_m2": 12.5, "resistivity_times_mean_free_path_along_worst_axis_1e-16_ohm_m2": 12.5}, "ground_state": {"method": "r²SCAN", "program": "dft", "energy_above_hull_meV_per_atom": 0, "magnetic_order": "none"}, "notes_on_the_results": {"notes": ["The plasma frequency is 6.22 eV in the ab plane and 6.22 along c, with a root mean square of 6.22.", "The resistivity times λ is 12.5 × 10⁻¹⁶ Ω m² in the ab plane and 12.5 along c, with a harmonic mean of 12.5."]}, "run_times": {"this_property": ["r²SCAN single point with band energies, 5 runs (16 atoms, 6×6×6 k-mesh): from 6 s (bands at 49 k-points) to 18 s (bands at 320 k-points) on 16 vCPUs (AMD EPYC), summing to 62 s.", "BoltzTraP2, band interpolation and Boltzmann transport, 3 runs (16 atoms, 4 bands): from 9 s (146 irreducible k-points) to 10 s (344 irreducible k-points) on 4 vCPUs (Intel Xeon), summing to 29 s.", "Together these used 18 vCPU-minutes."]}}